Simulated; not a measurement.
{"formula": "NbV8Al2", "space_group": "C2/m", "property": "Bader charges", "method": {"name": "r²SCAN, with Bader's analysis of the density", "program": "our DFT code", "known_error": "In our tests on over 100 crystals, our DFT code's and VASP's mean charges of an element differed by 0.01 e in the median, and by about 0.3 e at most, in perchlorates, where our DFT code's match a calculation with all the electrons."}, "notes": ["Sites are numbered by element in the order of the structure's list, and are given only where an element's atoms differ by 0.05 e or more.", "A Bader charge is not an oxidation state: in a salt it's usually smaller, and in an alloy it also counts how the atoms share the space.", "Our own script averages the atoms' charges, and gives any maximum of the density on a bond between two like atoms of a non-metal or metalloid to those atoms.", "Electrons between the atoms, as in an electride, count as an atom's unless the density has a maximum there.", "The remaining notes are on the crystal's structure and ground state.", "r²SCAN can give a metal moments that are too large, or that the real one lacks, and can choose the wrong order."], "values": {"mean_charges_e": {"Nb": -0.25, "V": 0.1, "Al": -0.28}, "charges_of_unlike_sites_e": {"V1": 0.15, "V2": 0.01, "V3": 0.11, "V4": 0.14}, "mean_basin_volumes_Å3": {"Nb": 17.5, "V": 13.7, "Al": 15.4}}, "structure": {"cell": {"a": 14.433, "b": 4.222, "c": 5.193, "beta": 89.63}, "sites": [["Nb", "2a", 0, 0, 0], ["V", "4i", 0.0922, 0, 0.4538], ["V", "4i", 0.1789, 0, 0.9275], ["V", "4i", 0.3591, 0, 0.8139], ["V", "4i", 0.4578, 0, 0.2722], ["Al", "4i", 0.2763, 0, 0.3545]], "relaxed_in": "r²SCAN", "starting_structure": "a calculated one from the Alexandria database"}, "ground_state": {"method": "r²SCAN", "program": "our DFT code", "energy_above_hull_meV_per_atom": 125, "magnetic_order": "antiferromagnetic"}, "run_times": {"this_property": ["Our DFT code, r²SCAN single point with Bader charges (22 atoms, 288 k-points, spin-polarised): 2.8 min on 16 vCPUs (Intel Xeon)."]}}